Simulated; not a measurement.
{"material": "amorphous SiO₂/largely crystalline HfO₂ with an oxide layer of 50% Li and 50% Ti", "family": "dipole layers between amorphous silica and largely crystalline hafnia", "design": {"dopant": "Li", "codopant": "Ti", "share": 50}, "added_cations_1e14_per_cm2": {"Li": 3.63, "Ti": 3.63}, "method": "Learned potentials made this structure. NEP89 quenched the two films, and PET-MAD relaxed them, and then, with every mass set to 25 u, melted the middle of the stack at 5000 K, held it at 3200 K for 4.5 ps, cooled it to 1400 K in 9 ps and then to 100 K, and relaxed it. r²SCAN at 500 eV (PAW, Γ point, dipole correction) then relaxed it for up to 12 steps, towards 0.12 eV/Å. Atoms tagged 0 stayed where the potentials put them, and those tagged 2 moved as one body. The undoped stacks' and crystalline oxides' values were calculated beforehand in the DFT code, with the same PAW files. A threshold shift is the vacuum step of a blank, which is the same stack with a layer of HfO₂, less this stack's.", "check_against_measurements": "This method missed its check: for six elements, differences between mean shifts were 0.32 V off, where 0.25 was allowed and predicting no change gives 0.44. That supports a large change's direction, and not its size. The other quantities are unchecked. No measured shift was compared for Li. Measured with Ti alone, in other stacks: about +0.25 V for 1 nm of its oxide (Maeng et al., Applied Physics Letters 96, 082905, 2010).", "limits": "There is no silicon channel, gate metal or fixed charge, and the layer was put at the interface by hand. The potentials have no explicit long-range electrostatics. PET-MAD's energies favour large dipoles more than r²SCAN's do, so it probably exaggerates differences between layers. The slab's free faces can set its gap. The melt's height is fixed by an assumed volume for each oxide, which the added thickness mostly repeats.", "note": "This is one small glass. Its step scatters from glass to glass by 0.6 to 1.2 V, depending on the layer, so only the mean of many is a prediction. A state's shares are as the DFT code divides it among the atoms, and another division would give other shares.", "zero_of_the_shifts": "The blank only adds HfO₂ to HfO₂, which should shift nothing, yet its vacuum step lies 0.26 ± 0.05 V from that of the stack with no layer, for an unknown cause. So the zero of these shifts is unsure by about that much, and those from the blank were mostly more negative than the measured ones.", "threshold_shift_of_all_cells_V": {"mean": -0.652, "standard_error": 0.075, "cells": 128, "mean_from_the_stack_with_no_layer": -0.387}, "r2SCAN": {"vacuum_step_hafnia_less_silica_eV": -1.623, "slab_gap_eV": 2.943, "highest_filled_state_shares": {"O": 0.93, "Si": 0.05, "Hf": 0.0, "Li": 0.02, "Ti": 0.0}, "lowest_empty_state_shares": {"O": 0.2, "Si": 0.01, "Hf": 0.07, "Li": 0.0, "Ti": 0.71}, "threshold_shift_V": 0.532, "largest_force_left_eV_per_angstrom": 0.103, "dopants": {"Li": {"effective_coordination_number": 3.21, "oxygen_bond_angstrom": 2.007, "share_of_its_oxygens_on_Si": 0.92, "share_of_its_oxygens_on_Hf": 0.38}, "Ti": {"effective_coordination_number": 4.19, "oxygen_bond_angstrom": 1.847, "share_of_its_oxygens_on_Si": 0.35, "share_of_its_oxygens_on_Hf": 0.65}}, "Si_O_Si_bridges": 41, "oxygens_on_one_Si": 14, "O_O_bonds": 0}, "structure_from_the_learned_potentials": {"cell_angstrom": [10.5, 10.5, 28.0], "elements": "O O O Si O O Si Si O O O O O O Si O O Si Si O O O Si O O Si Si Si Si O O O Si Si O O O O O O O O O Si O Si O O O O O O Si Si Si O Si O Si O Si O O Si O Si Si O O O O O O O Hf Hf O O O Hf O O O Hf O Hf Hf O O O O Hf O Hf O O Hf O Hf O Hf O O Hf O Hf O O O O O O Hf O O O O Hf Hf Hf O O O O O Hf O Hf O O O Hf Hf Hf O O Hf O Hf O O O O O O Li Ti Ti O Li O O O Li O O O Ti Li Ti O O", "tags": "010101000100110001111001111100000010100001110011001100111000000011110011212111122111122221111111211112222122122221112211222111121211211221221121111111111111111111", "positions_angstrom": [[1.491, 1.993, 8.778], [2.388, 4.134, 10.375], [9.067, 2.102, 5.273], [6.43, 7.17, 10.588], [9.126, 8.83, 7.43], [9.716, 6.135, 12.088], [10.117, 4.784, 8.154], [3.852, 3.66, 6.441], [1.049, 8.034, 7.497], [5.934, 8.294, 9.416], [8.272, 7.332, 5.43], [5.706, 0.946, 7.999], [9.157, 9.758, 12.209], [0.403, 10.121, 8.843], [5.2, 6.271, 7.056], [8.322, 10.027, 5.235], [3.523, 3.583, 8.002], [0.872, 0.828, 9.763], [8.581, 5.201, 12.89], [10.054, 1.234, 10.64], [2.122, 6.594, 14.535], [2.605, 4.09, 5.529], [10.39, 8.672, 8.433], [0.499, 8.482, 13.589], [7.999, 6.968, 10.363], [8.712, 0.45, 11.171], [1.349, 7.937, 14.864], [9.855, 9.663, 13.68], [1.323, 4.971, 5.904], [8.034, 4.657, 5.626], [4.728, 7.453, 6.05], [4.507, 6.543, 8.503], [7.152, 0.854, 8.751], [3.943, 8.838, 6.346], [3.693, 8.122, 10.612], [4.949, 4.838, 6.352], [9.975, 5.077, 9.733], [9.481, 3.463, 7.45], [6.614, 1.457, 5.554], [8.233, 0.871, 7.532], [0.058, 4.29, 5.164], [7.828, 10.372, 9.898], [3.292, 1.419, 12.775], [4.353, 8.061, 9.105], [1.112, 4.947, 7.532], [1.286, 8.006, 5.884], [2.023, 0.335, 10.837], [3.823, 2.032, 10.054], [4.82, 10.1, 5.919], [6.773, 6.34, 7.317], [7.083, 2.288, 9.577], [10.301, 7.73, 9.774], [9.26, 3.594, 5.833], [5.319, 1.043, 6.409], [2.733, 3.01, 9.299], [3.951, 9.033, 13.237], [3.502, 0.98, 11.218], [9.29, 6.03, 7.515], [9.034, 8.709, 5.806], [0.013, 8.662, 5.156], [8.076, 6.075, 6.433], [2.578, 8.879, 5.496], [1.52, 6.485, 5.407], [8.101, 0.973, 5.909], [7.345, 6.089, 13.499], [4.622, 8.903, 11.78], [9.517, 6.479, 10.481], [2.379, 9.154, 15.198], [3.565, 8.89, 7.925], [4.25, 2.17, 6.013], [4.714, 10.404, 11.159], [8.756, 9.092, 14.749], [6.82, 5.502, 22.137], [9.197, 4.795, 18.028], [4.108, 5.739, 22.237], [1.806, 9.366, 17.586], [5.402, 10.25, 15.72], [2.26, 0.767, 16.414], [9.267, 7.264, 17.859], [4.225, 1.836, 22.277], [8.132, 0.387, 22.279], [4.617, 4.937, 16.389], [6.431, 4.429, 18.802], [6.08, 1.398, 16.772], [5.423, 2.987, 12.267], [6.89, 7.429, 21.451], [1.326, 3.695, 20.668], [5.186, 7.452, 22.67], [10.406, 3.619, 22.257], [2.52, 5.804, 17.46], [2.032, 0.616, 18.75], [9.04, 4.109, 16.129], [7.698, 2.651, 16.98], [8.874, 8.943, 16.798], [8.206, 1.507, 19.842], [2.135, 3.336, 14.086], [9.482, 9.209, 22.072], [10.26, 10.161, 17.723], [4.24, 5.11, 18.319], [5.961, 0.235, 18.656], [9.106, 1.409, 18.001], [7.949, 8.187, 22.844], [8.235, 6.312, 20.306], [9.098, 5.238, 21.831], [5.615, 2.085, 20.844], [1.196, 1.902, 15.238], [2.639, 2.245, 21.195], [4.818, 5.526, 20.422], [10.169, 2.348, 16.463], [2.254, 5.151, 21.674], [2.903, 0.128, 22.436], [8.407, 9.142, 20.362], [6.31, 4.007, 20.689], [2.203, 3.221, 16.573], [3.298, 9.466, 20.114], [2.689, 3.704, 19.08], [10.181, 6.898, 22.317], [4.098, 9.065, 21.907], [2.625, 4.922, 15.503], [5.323, 8.851, 18.429], [4.555, 3.786, 22.752], [5.416, 0.146, 22.397], [7.943, 3.426, 21.735], [7.393, 5.463, 16.234], [1.375, 7.663, 18.89], [7.536, 6.178, 18.19], [5.398, 6.774, 18.421], [9.31, 1.93, 21.614], [4.254, 4.757, 13.977], [0.13, 0.481, 22.224], [7.088, 8.257, 17.556], [5.858, 5.67, 14.875], [6.752, 0.246, 20.771], [0.406, 6.086, 17.849], [4.578, 2.333, 17.774], [2.801, 7.479, 22.132], [1.612, 0.349, 20.703], [6.096, 8.194, 11.924], [1.218, 6.956, 20.925], [5.723, 8.9, 20.504], [0.203, 2.016, 20.025], [0.24, 5.35, 20.019], [0.76, 8.925, 21.04], [0.386, 5.095, 16.081], [8.045, 4.23, 11.712], [1.7, 4.038, 12.082], [2.831, 2.146, 17.885], [4.309, 8.988, 15.188], [7.91, 0.221, 16.982], [2.227, 10.049, 13.27], [5.381, 7.529, 15.043], [3.742, 8.817, 17.211], [0.546, 7.989, 16.313], [4.008, 5.299, 10.203], [5.262, 2.327, 15.045], [0.198, 0.499, 14.107], [9.137, 4.305, 14.114], [6.948, 2.886, 11.293], [7.26, 8.051, 13.497], [4.289, 2.86, 13.66], [5.635, 5.838, 10.769], [7.805, 1.458, 12.043]]}, "structure_after_r2SCAN": {"cell_angstrom": [10.5, 10.5, 28.0], "elements": "O O O Si O O Si Si O O O O O O Si O O Si Si O O O Si O O Si Si Si Si O O O Si Si O O O O O O O O O Si O Si O O O O O O Si Si Si O Si O Si O Si O O Si O Si Si O O O O O O O Hf Hf O O O Hf O O O Hf O Hf Hf O O O O Hf O Hf O O Hf O Hf O Hf O O Hf O Hf O O O O O O Hf O O O O Hf Hf Hf O O O O O Hf O Hf O O O Hf Hf Hf O O Hf O Hf O O O O O O Li Ti Ti O Li O O O Li O O O Ti Li Ti O O", "tags": "010101000100110001111001111100000010100001110011001100111000000011110011212111122111122221111111211112222122122221112211222111121211211221221121111111111111111111", "positions_angstrom": [[1.491, 1.993, 8.778], [2.357, 4.214, 10.312], [9.067, 2.102, 5.273], [6.458, 7.233, 10.558], [9.126, 8.83, 7.43], [9.808, 6.175, 12.024], [10.117, 4.784, 8.154], [3.852, 3.66, 6.441], [1.049, 8.034, 7.497], [5.949, 8.321, 9.357], [8.272, 7.332, 5.43], [5.706, 0.946, 7.999], [9.135, 9.82, 12.069], [0.389, 10.125, 8.858], [5.2, 6.271, 7.056], [8.322, 10.027, 5.235], [3.523, 3.583, 8.002], [0.859, 0.847, 9.755], [8.617, 5.266, 12.74], [10.028, 1.319, 10.572], [2.156, 6.762, 14.232], [2.605, 4.09, 5.529], [10.39, 8.672, 8.433], [0.557, 8.647, 13.351], [8.031, 7.033, 10.339], [8.689, 0.55, 11.109], [1.37, 8.071, 14.632], [9.888, 9.786, 13.499], [1.323, 4.971, 5.904], [8.034, 4.657, 5.626], [4.728, 7.453, 6.05], [4.507, 6.543, 8.503], [7.152, 0.854, 8.751], [3.943, 8.838, 6.346], [3.704, 8.158, 10.572], [4.949, 4.838, 6.352], [9.99, 5.09, 9.723], [9.481, 3.463, 7.45], [6.614, 1.457, 5.554], [8.233, 0.871, 7.532], [0.058, 4.29, 5.164], [7.788, 10.394, 9.901], [3.307, 1.462, 12.754], [4.367, 8.065, 9.08], [1.112, 4.947, 7.532], [1.286, 8.006, 5.884], [1.998, 0.373, 10.856], [3.782, 2.087, 10.044], [4.82, 10.1, 5.919], [6.773, 6.34, 7.317], [7.131, 2.327, 9.502], [10.348, 7.742, 9.763], [9.26, 3.594, 5.833], [5.319, 1.043, 6.409], [2.698, 3.051, 9.284], [3.905, 9.132, 13.115], [3.488, 1.028, 11.194], [9.29, 6.03, 7.515], [9.034, 8.709, 5.806], [0.013, 8.662, 5.156], [8.076, 6.075, 6.433], [2.578, 8.879, 5.496], [1.52, 6.485, 5.407], [8.101, 0.973, 5.909], [7.43, 6.217, 13.319], [4.629, 8.974, 11.695], [9.543, 6.508, 10.435], [2.371, 9.289, 15.052], [3.565, 8.89, 7.925], [4.25, 2.17, 6.013], [4.715, 10.472, 11.072], [8.799, 9.202, 14.558], [6.788, 5.701, 21.833], [9.215, 4.969, 17.773], [4.076, 5.938, 21.933], [1.839, 9.554, 17.289], [5.444, 10.425, 15.485], [2.305, 0.962, 16.105], [9.269, 7.425, 17.617], [4.192, 2.036, 21.972], [8.1, 0.587, 21.975], [4.625, 5.133, 16.109], [6.415, 4.604, 18.506], [6.133, 1.581, 16.536], [5.387, 3.082, 12.026], [6.857, 7.629, 21.146], [1.293, 3.894, 20.364], [5.154, 7.651, 22.366], [10.373, 3.819, 21.952], [2.532, 6.003, 17.154], [2.042, 0.824, 18.446], [9.065, 4.239, 15.914], [7.747, 2.809, 16.755], [8.908, 9.11, 16.589], [8.179, 1.694, 19.558], [2.112, 3.549, 13.792], [9.45, 9.409, 21.768], [10.311, 10.318, 17.476], [4.222, 5.295, 18.025], [5.955, 0.426, 18.362], [9.176, 1.573, 17.762], [7.916, 8.387, 22.539], [8.203, 6.511, 20.002], [9.066, 5.438, 21.526], [5.583, 2.285, 20.539], [1.224, 2.096, 14.951], [2.606, 2.445, 20.89], [4.786, 5.726, 20.118], [10.232, 2.503, 16.23], [2.221, 5.351, 21.37], [2.87, 0.328, 22.132], [8.375, 9.342, 20.057], [6.278, 4.207, 20.384], [2.247, 3.402, 16.269], [3.242, 9.673, 19.829], [2.66, 3.905, 18.773], [10.149, 7.098, 22.012], [4.065, 9.265, 21.602], [2.638, 5.104, 15.216], [5.38, 9.016, 18.135], [4.523, 3.986, 22.447], [5.384, 0.346, 22.092], [7.911, 3.626, 21.431], [7.4, 5.586, 15.971], [1.389, 7.835, 18.602], [7.53, 6.343, 17.892], [5.411, 6.953, 18.132], [9.277, 2.13, 21.309], [4.269, 4.912, 13.71], [0.098, 0.681, 21.92], [7.108, 8.421, 17.262], [5.873, 5.824, 14.619], [6.72, 0.446, 20.466], [0.415, 6.269, 17.557], [4.602, 2.536, 17.487], [2.769, 7.679, 21.828], [1.579, 0.549, 20.399], [6.11, 8.29, 11.859], [1.185, 7.156, 20.621], [5.69, 9.1, 20.199], [0.168, 2.211, 19.698], [0.206, 5.542, 19.733], [0.727, 9.125, 20.735], [0.399, 5.255, 15.798], [8.055, 4.352, 11.53], [1.602, 4.358, 11.983], [2.851, 2.332, 17.595], [4.342, 9.145, 15.011], [7.956, 0.39, 16.758], [2.186, 10.174, 13.116], [5.431, 7.689, 14.836], [3.782, 8.986, 16.966], [0.543, 8.104, 16.057], [4.045, 5.314, 10.188], [5.349, 2.547, 14.804], [0.202, 0.635, 13.9], [9.14, 4.293, 13.901], [6.979, 2.971, 11.181], [7.343, 8.204, 13.383], [4.305, 3.016, 13.452], [5.664, 5.906, 10.764], [7.814, 1.571, 12.001]]}, "run_times": ["melt and quench of 2 cells with the learned potential PET-MAD, 64 runs (162 atoms): 2,114 to 5,623 s each on 4 vCPUs (AMD EPYC, Intel Xeon).", "r²SCAN relaxation, 128 runs (162 atoms): 72 to 1,006 s each on 16 vCPUs (AMD EPYC, Intel Xeon).", "HSE06 single point, 4 runs (162 atoms): 407 to 1,090 s each on 16 vCPUs (AMD EPYC, Intel Xeon)."]}